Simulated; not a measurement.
{"formula": "Cs3TlCu2Br8", "space_group": "P-3m1", "property": "spin–orbit splittings at the band edges", "method": {"name": "r²SCAN with spin–orbit coupling", "program": "dft", "known_error": "In our tests on 11 semiconductors with no atom heavier than tellurium, r²SCAN's split-off energies were typically 5% under the measured ones (in Carrier and Wei, arXiv:cond-mat/0403409), while its gaps are usually too narrow, and its spin splittings have had only one test against measurement (Sakano et al., arXiv:1205.3005)."}, "notes": ["The bands, and so the gap, were made self-consistent with spin–orbit coupling, with no atom moved.", "The crystal has an inversion, which with time reversal keeps every level twofold, so no band's spins are split.", "The remaining notes are on the crystal's structure and ground state.", "r²SCAN binds monovalent Cu in halides too weakly against divalent Cu and the metal, by 0.3 to 0.5 eV for each Cu atom in our tests against measurement. So it makes the real CuCl, CuBr and CuI unstable, and halides with less Cu too stable.", "The ground state's two gaps alone don't show whether spin–orbit coupling has inverted the bands.", "r²SCAN+rVV10 puts Cu's and Ag's filled d levels too high, so such a compound's gap is typically 1 to 2 eV too narrow, and can close."], "caution": "Some of these results are doubtful; see the notes after them.", "structure": {"cell": {"a": 7.617, "c": 9.877}, "sites": [["Cs", "1a", 0, 0, 0], ["Cs", "2d", "1/3", "2/3", 0.3729], ["Tl", "1b", 0, 0, 0.5], ["Cu", "2d", "1/3", "2/3", 0.7953], ["Br", "2d", "1/3", "2/3", 0.0269], ["Br", "6i", 0.1693, 0.8307, 0.6828]], "relaxed_in": "r²SCAN+rVV10", "starting_structure": "a calculated one from the Alexandria database"}, "values": {"r²SCAN_gap_without_the_coupling_eV": 0.15, "r²SCAN_gap_with_the_coupling_eV": 0.09, "valence_top_at": "A", "conduction_bottom_at": "Γ", "valence_spin_splitting_meV": 0, "valence_spin_splitting_coefficient_α_eV_Å": 0, "conduction_spin_splitting_meV": 0, "conduction_spin_splitting_coefficient_α_eV_Å": 0}, "ground_state": {"method": "r²SCAN+rVV10", "program": "dft", "energy_above_hull_meV_per_atom": 41, "magnetic_order": "none"}, "notes_on_the_results": {"notes": ["In so narrow a gap the coupling may have inverted the bands, which this calculation doesn't check.", "Without the coupling, neither edge is a threefold level that lies clear of the other bands, so no split-off energy is given."]}, "run_times": {"this_property": ["r²SCAN single point, 2 runs (14 atoms): 11 s (18 k-points) and 24 s (100 k-points) on 4 vCPUs (Intel Xeon).", "r²SCAN single point with band energies (14 atoms, 4×4×4 k-mesh, bands at 38 k-points): 5 s on 16 vCPUs (AMD EPYC).", "r²SCAN single point with band energies (14 atoms, 4×4×4 k-mesh, bands at 7 k-points): 23 s on 4 vCPUs (Intel Xeon).", "r²SCAN+SOC single point with band energies (14 atoms, 36 k-points, with a search for the band edges over many further k-points): 20 s on 16 vCPUs (Intel Xeon).", "Together these used 11 vCPU-minutes."]}}